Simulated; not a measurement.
{"formula": "Sr5Ga6O14", "space_group": "P2_1/c", "property": "point defect", "of": {"defect": "interstitial Ga"}, "method": {"name": "DD-RSH-CAM supercell at one k-point, with the atoms held where r²SCAN left them after a search in PBEsol, and corrected for its size", "program": "VASP 6.6.1, with our DFT code for the band gap and the permittivities, and pydefect 0.10.1 for the correction", "known_error": "This sort of defect wasn't checked systematically, but donors' levels deeper than 0.1 eV were 0.4 eV from measured ones on average, and anion vacancies' 0.2 eV."}, "notes": ["Charges from +3 to +1 were calculated, in a supercell of 100 atoms whose images lie 11.6 Å apart. There, at one mean-value k-point, away from Γ, VASP relaxed eight defect structures with PBEsol, and then, with r²SCAN, the best at each charge that the defect held. A relaxation stops, often at its first step in the second functional, once it is predicted to gain under 4 meV more in the first or 8 meV in the second, and that gain is counted. One that runs out of steps may have up to 50 meV left. The size correction (after Kumagai and Oba) uses a static permittivity of 8.2 to 12.2 by axis.", "Only its likeliest places were calculated, so a lower one may have been missed. Only the nearest neighbours are listed, so longer bonds may be left out.", "In our tests on nine oxides of Zn, Cd or main-group metals, DD-RSH-CAM's gap was always wider than the measured one, by 0.7 eV on average. So this gap may be too wide, and levels may lie nearer one edge or both than is given.", "The remaining notes are on the crystal's structure and ground state.", "The measured crystal that matches it was made under high pressure, and may be only metastable at normal pressure.", "The gap in r²SCAN is typically 20 to 30% too narrow, by our tests."], "caution": "Some of these results are doubtful; see the notes after them.", "values": {"host_band_gap_eV": 6.63, "stable_charges": null, "transition_levels": [{"charges": "+3/+1", "above_valence_band_eV": 4.28, "below_conduction_band_eV": 2.35}, {"charges": "+1/0", "above_valence_band_eV": null, "below_conduction_band_eV": null}]}, "structure": {"cell": {"a": 8.156, "b": 8.191, "c": 10.894, "beta": 92.33}, "sites": [["Sr", "2a", 0, 0, 0], ["Sr", "4e", 0.1593, 0.09, 0.469], ["Sr", "4e", 0.4083, 0.7477, 0.0026], ["Ga", "4e", 0.1043, 0.7287, 0.7394], ["Ga", "4e", 0.2688, 0.0862, 0.753], ["Ga", "4e", 0.3867, 0.0598, 0.2122], ["O", "4e", 0.1015, 0.1816, 0.8377], ["O", "4e", 0.1058, 0.7208, 0.9056], ["O", "4e", 0.1633, 0.5774, 0.1618], ["O", "4e", 0.228, 0.5819, 0.6515], ["O", "4e", 0.3369, 0.2381, 0.6387], ["O", "4e", 0.4133, 0.0586, 0.3771], ["O", "4e", 0.4243, 0.0104, 0.8654]], "relaxed_in": "r²SCAN", "starting_structure": "a measured one from the Crystallography Open Database"}, "ground_state": {"method": "r²SCAN", "program": "our DFT code", "energy_above_hull_meV_per_atom": 4, "magnetic_order": "none"}, "notes_on_the_results": {"notes": ["VASP then ran DD-RSH-CAM on three of the defect's structures and on the perfect cell, with the atoms held. Those are the states that were stable in r²SCAN or might become so, and the hybrid hasn't tested any other charge. The valence-band top is the perfect cell's highest level, moved by r²SCAN's step from its k-point to the true top, and the gap of 6.6 eV is DD-RSH-CAM's by our DFT code. DD-RSH-CAM's share of exact exchange falls from 100% at short range to 31% at long range, which is the inverse of the crystal's electronic permittivity, and is half way between at 0.4 Å.", "The study in r²SCAN has these doubts. No charge more negative than +1 was calculated. The defect may rearrange again to take more carriers, so which of those are stable isn't known. The hybrid ran only on its structures, so a level beside a charge of 0 isn't settled here either.", "As the Fermi level rises through the gap, the defect's charge seems to go from +3 to +1, then 0. (+3/+1) lies 4.28 eV above the valence-band top and 2.35 eV below the conduction-band bottom. It takes more than one electron at once (negative U), and there the charge +2 lies 0.45 eV higher. (+1/0) is shallow: no supercell had that charge, and a hydrogen-like model with a calculated band mass of 0.37 free-electron masses binds it by roughly 0.045 eV. No negative state was found to be stable in the gap.", "Counting from the valence-band top, the study from r²SCAN's energies, in HSE06's gap of 4.8 eV, has (+3/+1) at 2.64 eV; (+1/0) shallow, about 0.045 eV from the conduction-band bottom by a hydrogen-like model. That puts (+3/+1) 2.12 eV below HSE06's conduction-band bottom. Not all of that study's levels are settled.", "At a charge of +3, it has 5 O at 1.94 to 2.03 Å, and one Sr atom has moved 0.8 Å away from it. At a charge of +1, it has 3 O at 2.06 to 2.33 Å and 1 Ga at 2.50 Å.", "At a charge of +2, DD-RSH-CAM leaves a force of 0.7 eV/Å, net of any in the perfect cell, on an atom of a localised state that misses being stable by 0.45 eV, so that state might gain up to some tenths of an eV by relaxing.", "No run was made at a charge of 0, so a deeper state there isn't ruled out. No run was made at a negative charge, since the search stops where PBEsol shows no level of the defect's own for more electrons, so such a state isn't ruled out. No search was made for a distortion that traps its electron on the host's atoms, and one so light is taken to stay free."]}, "run_times": {"this_property": ["Our DFT code, r²SCAN DFPT permittivity and Born charges with their ground state (50 atoms, 18 k-points, further k-points of its own for the field's response): 71 s on 16 vCPUs (AMD EPYC).", "Our DFT code, RPA@r²SCAN dielectric matrix at one q-point with its ground state (50 atoms, 1 k-point, 3,033 empty bands, 100 eV screening cutoff): 3.0 min on 16 vCPUs (AMD EPYC).", "Our DFT code, DD-RSH-CAM single point (50 atoms, 8 k-points): 4.2 min on 32 vCPUs (AMD EPYC).", "Our DFT code, DD-RSH-CAM's screened stand-in single point with band energies (50 atoms, 8 k-points, bands at 1 k-point): 3.2 min on 32 vCPUs (AMD EPYC).", "Our DFT code, r²SCAN single point (50 atoms, 18 k-points): 12 s on 16 vCPUs (AMD EPYC).", "Our DFT code, HSE06 single point with band energies (50 atoms, 8 k-points, bands at 1 k-point): 2.8 min on 32 vCPUs (AMD EPYC).", "Our DFT code, r²SCAN single point with band energies (50 atoms, 36 k-points, bands at 4 k-points): 19 s on 16 vCPUs (AMD EPYC).", "Our DFT code, r²SCAN DFPT Γ-point phonons, permittivity and Born charges with their ground state (50 atoms, 18 k-points, further k-points of its own for the field's response): 5.1 min on 16 vCPUs (AMD EPYC).", "pydefect, finite-size charge corrections, 14 runs: 2 to 3 s each on 4 vCPUs, summing to 34 s.", "Its runs, timed or not, include those on the perfect crystal, and the semilocal search for the defect's structures."]}}